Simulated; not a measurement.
{"formula": "Na4Nd3TmS8", "space_group": "R-3m", "property": "refractive index and optical absorption", "method": {"name": "r²SCAN by independent particles, moved to HSE06's gap, without excitons, local fields, phonons or spin–orbit coupling", "program": "our DFT code", "known_error": "We have no test with 4f electrons held in the core, and in our tests on 54 other crystals with direct gaps over 1.2 eV, it missed the refractive index measured below the gap by 3% on average."}, "notes": ["The 4f electrons of Nd and Tm are held in the core, so every transition from or to them is missing, and the real crystal can absorb light below these onsets.", "The onsets share the error of HSE06's gap. In our tests on six semiconductors with 4f electrons in the core, HSE06's gap was narrower than the measured one, mostly an edge of absorption, by 0.35 eV on average and by up to 0.6.", "The remaining notes are on the crystal's structure and ground state.", "Nd and Tm are calculated as trivalent, with their 4f electrons held in the core, so those moments and levels are left out. Their PAW files are pslibrary's, regenerated with an added f projector that was set by agreement with VASP.", "Tm's empty 4f level may really lie below the conduction band, and narrow the gap.", "The gap in r²SCAN is usually too narrow, unless a real 4f level lies inside it."], "structure": {"cell": {"a": 8.144, "c": 19.919}, "sites": [["Na", "3a", 0, 0, 0], ["Na", "9e", 0.5, 0, 0], ["Nd", "9d", 0.5, 0, 0.5], ["Tm", "3b", 0, 0, 0.5], ["S", "6c", 0, 0, 0.2457], ["S", "18h", 0.1611, 0.8389, 0.5771]], "relaxed_in": "r²SCAN", "starting_structure": "a calculated one from the Alexandria database"}, "values": {"refractive_index_at_long_wavelengths": 2.24, "electronic_permittivity": 5.0, "refractive_index_at_589_nm": 2.35, "refractive_index_at_589_nm_by_polarisation": {"across c": 2.4, "along c": 2.25}, "birefringence_at_long_wavelengths": 0.124, "birefringence_at_589_nm": 0.154, "abbe_number": 14, "onset_of_direct_absorption_at_1_per_μm_eV": 3.65, "onset_above_band_gap_eV": 0.61, "onset_of_direct_absorption_at_10_per_μm_eV": 3.79, "direct_absorption_at_589_nm_per_μm": 0, "efficiency_of_an_ideal_solar_cell_0.5_μm_thick_by_direct_absorption_percent": 1.0}, "ground_state": {"method": "r²SCAN", "program": "our DFT code", "energy_above_hull_meV_per_atom": 8, "magnetic_order_without_4f_moments": "none"}, "notes_on_the_results": {"notes": ["Every transition is moved up by 0.53 eV, which makes the least direct gap 3.04 eV, as in HSE06. That is also its band gap. The calculated cell is nearly 4 copies of a smaller one, whose bands it folds together, so the least direct gap here may be an indirect gap of that smaller cell.", "The transition across r²SCAN's least direct gap, at Γ in this cell's folded zone, is forbidden or nearly so: its Kane energy 2|p|²/m is under 0.01 eV. The first transition at that point whose mean Kane energy is 1 eV or more lies 0.62 eV higher.", "Direct absorption that is under 1 per μm, but can still matter in a thick piece, begins at the least direct gap of 3.04 eV.", "The polarisations' onsets lie close together: their spread, from where one reaches 1 per μm to where all do, is 0.06 eV.", "Up to 10 eV, the mean ε₂, smoothed by 0.1 eV, has peaks of 7.3 at 4.5 eV and 9.9 at 7.0 eV.", "Sunlight (AM1.5G) offers 1.7 mA/cm² above the band gap of 3.04 eV, of which a film 500 nm thick on a mirror, with no reflection at its front, absorbs 0.4. With only the radiative loss of a perfect absorber with that gap, a film's efficiency would be 1.0%."]}, "run_times": {"this_property": ["Our DFT code, HSE06 single point with band energies (16 atoms, 3×3×3 k-mesh, bands at 3 k-points): 2.3 min on 16 vCPUs (Intel Xeon).", "Our DFT code, r²SCAN single point with independent-particle optics (16 atoms, 50 k-points, 155 bands, k·p interpolation between the k-points): 83 s on 4 vCPUs (Intel Xeon).", "Our DFT code, r²SCAN single point with independent-particle optics (16 atoms, 50 k-points, 1 k-point for the optics, 52 empty bands): 23 s on 4 vCPUs (Intel Xeon).", "Together these used 44 vCPU-minutes."]}}